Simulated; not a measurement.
{"formula": "PdSe2O5", "space_group": "C2/c", "property": "phonon spectrum", "method": {"name": "harmonic phonons by finite displacements in r²SCAN+rVV10", "program": "The DFT code for the forces and phonopy 4.13 for the interpolation, with our own scripts for the force constants and sums", "known_error": "In our tests of r²SCAN on insulators without moments, the highest optical frequency at Γ, without any longitudinal shift, was typically 1.3% from the measured one (91 crystals) and the entropy at 298 K 1.2% (62), with nine in ten within about 6 and 4%, but one soft polar mode was 30% too low."}, "notes": ["The force constants are from frozen waves at 6 distinct wavevectors, on a superlattice that is at least 11 Å across.", "The LO–TO splitting is from Born charges and ε∞ found by perturbation theory with r²SCAN.", "The optical frequencies at Γ are without the shift of the longitudinal modes.", "The sums over the modes are given whether or not the crystal survives to each temperature, and leave out anharmonicity and thermal expansion.", "An instability between the calculated wavevectors could be missed, as could a weak one to a uniform strain.", "The Debye temperature is that of a Debye spectrum with the same mean frequency, and can lie far from the usual one, which rests on the sound waves.", "The dispersion's lines are in the reciprocal axes of the conventional cell, and run from Γ up to the wave that doubles the primitive cell. A point with * is interpolated, which is least sure for the lowest branches, and can make a real mode imaginary. At ζ = 0 the longitudinal modes have their shift for that direction.", "Wavevectors q are in the reciprocal axes of the conventional cell.", "The remaining notes are on the crystal's structure and ground state.", "In our tests on compounds of Rh, Ir, Pd, Pt or Au with oxygen or a halogen, the gap in r²SCAN+rVV10 was typically 30 to 50% narrower than HSE06's, which may itself be too wide."], "caution": "Some of these results are doubtful; see the notes after them.", "structure": {"cell": {"a": 12.172, "b": 5.598, "c": 7.065, "beta": 107.59}, "sites": [["Pd", "4a", 0, 0, 0], ["Se", "8f", 0.1397, 0.4115, 0.3208], ["O", "4e", 0, 0.5509, 0.25], ["O", "8f", 0.1296, 0.2299, 0.1266], ["O", "8f", 0.1292, 0.2314, 0.5076]], "relaxed_in": "r²SCAN+rVV10", "starting_structure": "a measured one from the Crystallography Open Database"}, "values": {"has_imaginary_modes": false, "highest_frequency_cm-1": 842, "optical_frequencies_at_gamma_cm-1": [80, 94, 99, 101, 109, 112, 118, 148, 150, 159, 193, 197, 198, 198, 215, 244, 262, 288, 306, 311, 338, 346, 350, 352, 355, 386, 428, 433, 446, 447, 450, 469, 523, 525, 525, 555, 568, 707, 731, 738, 785, 804, 807, 811, 827], "highest_longitudinal_frequency_at_gamma_cm-1": 841, "frequencies_at_zone_boundary_cm-1": {"q = (1, 0, 0)": [32, 47, 65, 78, 82, 92, 99, 107, 119, 135, 143, 146, 162, 190, 192, 196, 200, 215, 237, 273, 290, 294, 314, 344, 346, 351, 353, 365, 383, 432, 433, 436, 451, 459, 471, 526, 530, 533, 550, 609, 709, 729, 732, 802, 803, 810, 815, 821], "q = (0, 0, 1/2)": [47, 47, 59, 59, 71, 71, 107, 107, 132, 132, 147, 147, 171, 171, 204, 204, 209, 209, 250, 250, 285, 285, 333, 333, 348, 348, 359, 359, 409, 409, 434, 434, 449, 449, 504, 504, 524, 524, 564, 564, 733, 733, 787, 787, 809, 809, 826, 826], "q = (1/2, 1/2, 1/2)": [49, 64, 65, 84, 87, 89, 93, 111, 127, 136, 147, 153, 170, 174, 186, 187, 216, 218, 249, 251, 285, 293, 319, 326, 329, 332, 386, 390, 413, 414, 427, 429, 447, 453, 499, 507, 523, 528, 551, 581, 731, 735, 745, 748, 802, 808, 828, 839], "q = (1, 0, 1/2)": [60, 60, 66, 66, 78, 78, 118, 118, 131, 131, 142, 142, 173, 173, 203, 203, 208, 208, 251, 251, 285, 285, 326, 326, 340, 340, 366, 366, 406, 406, 436, 436, 450, 450, 510, 510, 525, 525, 575, 575, 730, 730, 782, 782, 805, 805, 818, 818], "q = (1/2, 1/2, 0)": [60, 63, 68, 69, 70, 92, 100, 114, 116, 124, 143, 151, 161, 189, 195, 195, 213, 242, 246, 252, 272, 304, 305, 310, 342, 347, 378, 382, 390, 428, 430, 435, 450, 460, 475, 514, 529, 533, 557, 585, 719, 724, 746, 781, 802, 807, 813, 842]}, "dispersion_cm-1": {"(ζ, 0, 0)": {"ζ = 0": [0, 0, 0, 80, 94, 99, 101, 112, 117, 118, 148, 150, 159, 193, 197, 198, 198, 216, 250, 262, 288, 306, 311, 342, 346, 352, 355, 366, 386, 430, 433, 446, 447, 450, 469, 525, 525, 533, 568, 607, 707, 731, 738, 785, 807, 811, 814, 827], "ζ = 1/2*": [31, 39, 47, 83, 89, 90, 98, 113, 118, 123, 148, 149, 158, 189, 193, 200, 200, 215, 242, 269, 288, 300, 314, 341, 343, 354, 356, 365, 384, 431, 434, 440, 448, 454, 470, 525, 527, 534, 559, 607, 710, 728, 734, 794, 805, 807, 820, 824], "ζ = 1": [32, 47, 65, 78, 82, 92, 99, 107, 119, 135, 143, 146, 162, 190, 192, 196, 200, 215, 237, 273, 290, 294, 314, 344, 346, 351, 353, 365, 383, 432, 433, 436, 451, 459, 471, 526, 530, 533, 550, 609, 709, 729, 732, 802, 803, 810, 815, 821]}, "(0, ζ, 0)": {"ζ = 0": [0, 0, 0, 80, 94, 99, 101, 109, 112, 118, 148, 150, 159, 194, 197, 198, 198, 215, 244, 262, 288, 306, 311, 338, 350, 352, 355, 367, 386, 428, 433, 446, 447, 450, 469, 523, 525, 540, 555, 568, 707, 731, 738, 785, 804, 811, 827, 841], "ζ = 1/2*": [41, 50, 69, 69, 74, 95, 97, 116, 120, 127, 141, 154, 160, 189, 195, 195, 213, 243, 246, 252, 273, 305, 305, 310, 342, 346, 376, 385, 389, 427, 431, 436, 451, 457, 476, 515, 530, 534, 550, 589, 721, 722, 748, 781, 800, 806, 816, 841], "ζ = 1": [32, 47, 65, 78, 82, 92, 99, 107, 119, 135, 143, 146, 162, 190, 192, 196, 200, 215, 237, 273, 290, 294, 314, 344, 346, 351, 353, 365, 383, 432, 433, 436, 451, 459, 471, 526, 530, 533, 550, 609, 709, 729, 732, 802, 803, 810, 815, 821]}, "(0, 0, ζ)": {"ζ = 0": [0, 0, 0, 85, 94, 99, 101, 111, 112, 118, 148, 150, 159, 193, 197, 198, 201, 216, 245, 262, 288, 306, 311, 346, 348, 352, 354, 355, 386, 430, 433, 446, 447, 450, 469, 525, 525, 525, 558, 568, 731, 738, 785, 789, 807, 811, 824, 827], "ζ = 1/4*": [20, 27, 35, 78, 79, 96, 105, 107, 113, 139, 148, 149, 152, 194, 197, 203, 203, 212, 244, 269, 271, 302, 320, 342, 347, 351, 355, 359, 393, 426, 430, 438, 447, 450, 484, 519, 524, 525, 560, 567, 731, 735, 787, 787, 807, 811, 825, 827], "ζ = 1/2": [47, 47, 59, 59, 71, 71, 107, 107, 132, 132, 147, 147, 171, 171, 204, 204, 209, 209, 250, 250, 285, 285, 333, 333, 348, 348, 359, 359, 409, 409, 434, 434, 449, 449, 504, 504, 524, 524, 564, 564, 733, 733, 787, 787, 809, 809, 826, 826]}}, "density_of_states": {"bin_width_cm-1": 50, "percent_of_modes": [3, 11, 11, 8, 7, 5, 9, 6, 9, 4, 7, 4, 0, 0, 6, 3, 8]}, "mean_frequency_cm-1": 365, "mean_frequency_by_element_cm-1": {"Pd": 180, "Se": 255, "O": 446}, "debye_temperature_of_the_mean_frequency_K": 700, "widest_gap_cm-1": 98, "branch_groups": [{"branches": 34, "range_cm-1": [0, 460], "kinetic_energy_percent": {"O": 52, "Se": 31, "Pd": 17}}, {"branches": 4, "range_cm-1": [469, 540], "kinetic_energy_percent": {"O": 88}}, {"branches": 2, "range_cm-1": [548, 609], "kinetic_energy_percent": {"O": 89, "Se": 10}}, {"branches": 8, "range_cm-1": [707, 842], "kinetic_energy_percent": {"O": 86, "Se": 13}}], "zero_point_energy_meV_per_atom": 67.9, "vibrational_free_energy_meV_per_atom": {"50 K": 67, "100 K": 65, "200 K": 54, "298 K": 36, "600 K": -56, "1000 K": -232}, "vibrational_entropy_J_per_K_mol_atoms": {"50 K": 2.2, "100 K": 6.4, "200 K": 14.5, "298 K": 21.3, "600 K": 36.1, "1000 K": 48.2}, "isochoric_heat_capacity_J_per_K_mol_atoms": {"50 K": 3.9, "100 K": 8.5, "200 K": 15.1, "298 K": 18.8, "600 K": 22.9, "1000 K": 24.2}, "isochoric_specific_heat_at_298_K_J_per_g_K": 0.436, "mean_on_site_force_constant_N_per_m": {"Pd": 313, "Se": 496, "O": 236}, "rms_displacement_along_one_axis_at_298_K_Å": {"Pd": 0.101, "Se": 0.102, "O": 0.121}, "rms_displacement_along_one_axis_at_0_K_Å": {"Pd": 0.038, "Se": 0.04, "O": 0.061}, "rms_displacement_by_axis_at_298_K_Å": {"Pd": {"a": 0.096, "b": 0.094, "c": 0.113}, "Se": {"a": 0.097, "b": 0.094, "c": 0.114}, "O": {"a": 0.111, "b": 0.116, "c": 0.136}}}, "ground_state": {"method": "r²SCAN+rVV10", "program": "dft", "energy_above_hull_meV_per_atom": 0, "magnetic_order": "none"}, "notes_on_the_results": {"notes": ["The zone's boundary is listed only where a wave doubles the cell. The softest mode there has 42% of its kinetic energy on Se, 34% on Pd and 23% on O, and moves the atoms mostly along c.", "The displacements are rough, since they rest on long waves that slide layers, chains or molecules past one another."]}, "run_times": {"this_property": ["r²SCAN+rVV10 single point, 119 runs: from 11 s (16 atoms, 120 k-points) to 99 s (32 atoms, 60 k-points) on 16 vCPUs, summing to 64 min.", "r²SCAN DFPT permittivity and Born charges with their ground state (16 atoms, 120 k-points, further k-points of its own for the field's response): 45 s on 16 vCPUs (AMD EPYC).", "phonopy, phonon spectrum and thermal properties from given force constants (16 atoms): 7 s on 4 vCPUs (AMD EPYC).", "phonopy, phonon density of states from given force constants (16 atoms): 4 s on 4 vCPUs (AMD EPYC).", "phonopy, phonon dispersion from given force constants (16 atoms): 2 s on 4 vCPUs (AMD EPYC).", "Together these used 17 vCPU-hours."]}}